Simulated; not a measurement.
{"formula": "Pd8GaAl2", "space_group": "Immm", "property": "plasma frequency and Fermi velocity", "method": {"name": "r²SCAN", "program": "The DFT code and BoltzTraP2 26.3.1", "known_error": "In our tests on 28 metals, its plasma frequencies missed the measured ones by 13% in the median and were mostly too high, most of all in the magnets Fe and FeSn, at 1.7 and 2.6 times the measured."}, "notes": ["BoltzTraP2 interpolated the bands from 1513 irreducible k-points. The sums over the Fermi surface are at 300 K, without spin–orbit coupling. The plasma frequency is Drude's, unscreened. All electrons are taken to have one mean free path λ, which isn't calculated. Correlations that make electrons heavier are left out."], "structure": {"cell": {"a": 4.093, "b": 6.946, "c": 11.492}, "sites": [["Pd", "4g", 0, 0.3109, 0], ["Pd", "4i", 0, 0, 0.1415], ["Pd", "8l", 0, 0.2208, 0.3405], ["Ga", "2b", 0, 0.5, 0.5], ["Al", "4j", 0.5, 0, 0.3059]], "relaxed_in": "r²SCAN", "starting_structure": "a calculated one from the Alexandria database"}, "values": {"plasma_frequency_eV": 4.53, "rms_fermi_velocity_1e5_m_per_s": 6.14, "resistivity_times_mean_free_path_1e-16_ohm_m2": 15.9, "lowest_plasma_frequency_eV": 4.02, "highest_plasma_frequency_eV": 5.19, "resistivity_times_mean_free_path_along_best_axis_1e-16_ohm_m2": 12.9, "resistivity_times_mean_free_path_along_worst_axis_1e-16_ohm_m2": 19.9}, "ground_state": {"method": "r²SCAN", "program": "dft", "energy_above_hull_meV_per_atom": 42, "magnetic_order": "none"}, "notes_on_the_results": {"notes": ["The plasma frequency is 5.19 eV along a, 4.31 along b and 4.02 along c, with a root mean square of 4.53. On their own k-mesh, these sums have 0.31 states per eV and atom at the Fermi level.", "The resistivity times λ is 12.9 × 10⁻¹⁶ Ω m² along a, 16.3 along b and 19.9 along c, with a harmonic mean of 15.9."]}, "run_times": {"this_property": ["r²SCAN single point with band energies, 8 runs (11 atoms, 300 k-points): from 8 s (bands at 93 k-points) to 19 s (bands at 320 k-points) on 16 vCPUs (AMD EPYC), summing to 2.0 min.", "BoltzTraP2, band interpolation and Boltzmann transport, 4 runs (11 atoms, 5 bands): from 6 s (93 irreducible k-points) to 15 s (1,513 irreducible k-points) on 4 vCPUs (Intel Xeon), summing to 40 s.", "Together these used 35 vCPU-minutes."]}}